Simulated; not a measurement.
{"formula": "La5GaTe4", "space_group": "I4/m", "property": "electric field gradients and quadrupole couplings", "method": {"name": "r²SCAN+rVV10", "program": "dft", "known_error": "In our tests on 74 crystals, 83 quadrupole couplings of various elements lay typically 10% from the measured ones, and within 25% four times in five, though small ones can be far off."}, "notes": ["The gradients are for atoms at rest. Vzz is the tensor's principal value of largest size. A coupling is the size of eQVzz/h, for the isotope's tabulated quadrupole moment Q (Stone, IAEA, INDC(NDS)-0833, 2021). A site's number counts its element's sites in the structure's order.", "Spin–orbit coupling is left out, which can move the gradients at and beside Te. In our tests it moved some heavy elements' by next to nothing, and Bi's in Bi₂Se₃ by over half."], "caution": "Some of these results are doubtful; see the notes after them.", "structure": {"cell": {"a": 10.19, "c": 6.437}, "sites": [["La", "2a", 0, 0, 0], ["La", "8h", 0.2146, 0.4033, 0], ["Ga", "2b", 0, 0, 0.5], ["Te", "8h", 0.095, 0.6968, 0]], "relaxed_in": "r²SCAN+rVV10", "starting_structure": "a calculated one from the Alexandria database"}, "values": {"sites": {"La1": {"Vzz_1e21_V_per_m2": -7.51, "asymmetry": 0.0, "isotope": "139La", "quadrupole_coupling_size_MHz": 37.4, "highest_NQR_line_MHz": 8.02}, "La2": {"Vzz_1e21_V_per_m2": -4.44, "asymmetry": 0.23, "isotope": "139La", "quadrupole_coupling_size_MHz": 22.1, "highest_NQR_line_MHz": 4.71}, "Ga": {"Vzz_1e21_V_per_m2": 2.48, "asymmetry": 0.0, "Vzz_axis": "along c (towards a neighbouring La)", "isotope": "69Ga", "quadrupole_coupling_size_MHz": 10.2, "highest_NQR_line_MHz": 5.12}, "Te": {"Vzz_1e21_V_per_m2": 3.81, "asymmetry": 0.38}}}, "ground_state": {"method": "r²SCAN+rVV10", "program": "dft", "energy_above_hull_meV_per_atom": 5, "magnetic_order": "none"}, "notes_on_the_results": {"notes": ["By Löwdin's projections, Ga's p orbital along the axis of Vzz holds 0.84 electrons, and the two across it 0.89 each on average. These counts move charge from anions to cations, so they compare only between sites with like neighbours, and to about 0.03 electron. In our tests an imbalance of under 0.2 electron followed the gradient poorly.", "At La1, La2 and Te, a coarser mesh of k-points may change the gradient by up to a quarter, or by 0.04 × 10²¹ V/m² where it is small."]}, "run_times": {"this_property": ["r²SCAN+rVV10 single point with electric field gradients, 2 runs (10 atoms): 21 s (640 k-points) and 36 s (1,215 k-points) on 16 vCPUs (AMD EPYC).", "r²SCAN+rVV10 single point (10 atoms, 256 k-points): 17 s on 16 vCPUs (AMD EPYC).", "Together these used 20 vCPU-minutes."]}}